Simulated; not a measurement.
{"formula": "Dy3Zn11", "space_group": "Immm", "property": "orbital make-up of the electronic states", "method": {"name": "r²SCAN, with Löwdin's projections of the states", "program": "our DFT code", "known_error": "In our tests on 61 crystals, our DFT code and VASP agreed within 0.05 eV on a centre and 1 point on a share nine times in ten, but another choice of orbitals often changes a share by 10 to 60% of itself, and typically moves a centre by 0.1 eV, or by 0.3 for an early metal's d and 0.7 for a metal's p."}, "notes": ["Our DFT code projects the states on free atoms' orbitals, made orthogonal by Löwdin's method, and our own script averages over energy, so counts and shares are approximate.", "A shell's centre is the mean energy of the middle 80% of its filled states, over all its element's atoms, and its marks are the means around their 10% and 90% points. Its count includes its share of the bonds, so a formally empty shell has one too.", "In our tests against measurement (in arXiv:1505.05245 and arXiv:2007.11150), r²SCAN put the d states of Zn and Cd 1.6 to 3.2 eV too high.", "Energies are from the Fermi level, and states are counted down to −17 eV. A shell may have gaps between its marks, so its centre is a mean and needn't be a level. Weight in a distant band can pull a mark far out, and the centre too.", "Densities of states are of both spins, and are converged to about 5%, except beside narrow peaks and in dips. Those at the Fermi level are averaged over about 0.1 eV, so beside a steep edge they take in its tail.", "The d shell of Dy is wide enough to take in part of the neighbours' states, so its weight in the filled states and at the Fermi level can be too high.", "The remaining notes are on the crystal's structure and ground state.", "Dy is calculated as trivalent, with its 4f electrons held in the core, so their moment and levels are left out. Its PAW file is pslibrary's, regenerated with an added f projector that was set by agreement with VASP."], "caution": "Some of these results are doubtful; see the notes after them.", "structure": {"cell": {"a": 4.331, "b": 8.734, "c": 12.794}, "sites": [["Dy", "2a", 0, 0, 0], ["Dy", "4i", 0, 0, 0.293], ["Zn", "2d", 0.5, 0, 0.5], ["Zn", "4h", 0, 0.1812, 0.5], ["Zn", "8l", 0, 0.2827, 0.1396], ["Zn", "8l", 0, 0.3599, 0.3434]], "relaxed_in": "r²SCAN", "starting_structure": "a calculated one from the Materials Project"}, "values": {"filled_shells": {"Dy 5d": {"electrons_per_atom": 3.0, "centre_eV": -2.18, "lower_mark_eV": -6.4, "upper_mark_eV": -0.3}, "Zn 3d": {"electrons_per_atom": 10.0, "centre_eV": -7.51, "lower_mark_eV": -8.0, "upper_mark_eV": -7.0}}, "states_at_the_fermi_level_per_eV_per_atom": 0.41, "mean_states_per_eV_per_atom_in_ranges_from_the_fermi_level": {"−1.5 to 0 eV": 0.45, "−0.3 to 0 eV": 0.46, "0 to 0.3 eV": 0.39, "0 to 1.5 eV": 0.34}, "shares_at_the_fermi_level_percent": {"Dy 5d": 55, "Zn 3d": 2, "the rest": 43}, "states_at_the_fermi_level_per_eV_per_atom_of_its_element": {"Dy 5d": 1.04, "Zn 3d": 0.01}}, "ground_state": {"method": "r²SCAN", "program": "our DFT code", "energy_above_hull_meV_per_atom": 0, "magnetic_order_without_4f_moments": "none"}, "notes_on_the_results": {"notes": ["Within 1.5 eV of the Fermi level the density of states, per eV and atom and averaged over about 0.1 eV, is highest (0.55) at −1.15 eV. It stays above half of that from −2.12 to +0.83 eV, which reaches beyond those 1.5 eV. Within 1.5 eV of the Fermi level it is lowest (0.26) at +0.90 eV.", "The rest of the states lies in shells that aren't named, such as most elements' outer s, or in no orbital, as between the atoms. At the Fermi level it is so large that the named shells are a poor description. Most metals' empty p shells aren't projected on, so their neighbours' counts and shares take in part of that weight."]}, "run_times": {"this_property": ["Our DFT code, r²SCAN single point with density of states (14 atoms, 9×9×9 k-mesh, 17×17×17 k-mesh for the density of states): 1.9 min on 16 vCPUs (AMD EPYC)."]}}